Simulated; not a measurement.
{"formula": "LaYCuSi3", "space_group": "Fmmm", "property": "orbital make-up of the electronic states", "method": {"name": "r²SCAN, with Löwdin's projections of the states", "program": "our DFT code", "known_error": "In our tests on 61 crystals, our DFT code and VASP agreed within 0.05 eV on a centre and 1 point on a share nine times in ten, but another choice of orbitals often changes a share by 10 to 60% of itself, and typically moves a centre by 0.1 eV, or by 0.3 for an early metal's d and 0.7 for a metal's p."}, "notes": ["Our DFT code projects the states on free atoms' orbitals, made orthogonal by Löwdin's method, and our own script averages over energy, so counts and shares are approximate.", "A shell's centre is the mean energy of the middle 80% of its filled states, over all its element's atoms, and its marks are the means around their 10% and 90% points. Its count includes its share of the bonds, so a formally empty shell has one too.", "Energies are from the Fermi level, and states are counted down to −12 eV, or −17 for La 5d, Y 4d and Si 3p. A shell may have gaps between its marks, so its centre is a mean and needn't be a level. Weight in a distant band can pull a mark far out, and the centre too.", "Densities of states are of both spins, and are converged to about 5%, except beside narrow peaks and in dips. Those at the Fermi level are averaged over about 0.1 eV, so beside a steep edge they take in its tail.", "The rest of the states lies in shells that aren't named, such as most elements' outer s, or in no orbital, as between the atoms. Most metals' empty p shells aren't projected on, so their neighbours' counts and shares take in part of that weight.", "The d shells of La and Y are wide enough to take in part of the neighbours' states, so their weight in the filled states and at the Fermi level can be too high.", "The f shell of La is empty in the free atom, so its count is mixed in from other states, and its weight in the filled states and at the Fermi level depends much on the projection."], "values": {"filled_shells": {"La 5d": {"electrons_per_atom": 2.4, "centre_eV": -2.6, "lower_mark_eV": -8.1, "upper_mark_eV": -0.4}, "La 4f": {"electrons_per_atom": 0.2, "centre_eV": -2.15, "lower_mark_eV": -6.0, "upper_mark_eV": -0.3}, "Y 4d": {"electrons_per_atom": 2.1, "centre_eV": -2.29, "lower_mark_eV": -7.3, "upper_mark_eV": -0.3}, "Cu 3d": {"electrons_per_atom": 9.7, "centre_eV": -3.95, "lower_mark_eV": -4.8, "upper_mark_eV": -2.8}, "Si 3p": {"electrons_per_atom": 3.0, "centre_eV": -3.43, "lower_mark_eV": -7.4, "upper_mark_eV": -1.3}}, "states_at_the_fermi_level_per_eV_per_atom": 0.29, "mean_states_per_eV_per_atom_in_ranges_from_the_fermi_level": {"−1.5 to 0 eV": 0.37, "−0.3 to 0 eV": 0.31, "0 to 0.3 eV": 0.31, "0 to 1.5 eV": 0.42}, "shares_at_the_fermi_level_percent": {"Y 4d": 37, "La 5d": 29, "Si 3p": 16, "Cu 3d": 4, "La 4f": 3, "the rest": 10}, "states_at_the_fermi_level_per_eV_per_atom_of_its_element": {"La 5d": 0.52, "La 4f": 0.051, "Y 4d": 0.66, "Cu 3d": 0.068, "Si 3p": 0.096}}, "structure": {"cell": {"a": 8.07, "b": 8.578, "c": 13.932}, "sites": [["La", "8h", 0, 0.2442, 0], ["Y", "8f", 0.25, 0.25, 0.25], ["Cu", "8i", 0, 0, 0.3324], ["Si", "8i", 0, 0, 0.1711], ["Si", "16n", 0.2451, 0, 0.4136]], "relaxed_in": "r²SCAN", "starting_structure": "a calculated one from the Open Quantum Materials Database"}, "ground_state": {"method": "r²SCAN", "program": "our DFT code", "energy_above_hull_meV_per_atom": 8, "magnetic_order": "none"}, "notes_on_the_results": {"notes": ["Within 1.5 eV of the Fermi level the density of states, per eV and atom and averaged over about 0.1 eV, is highest (0.69) at +1.15 eV. Within 1.5 eV of the Fermi level it is lowest (0.16) at +0.60 eV."]}, "run_times": {"this_property": ["Our DFT code, r²SCAN single point with density of states (12 atoms, 7×7×7 k-mesh, 12×12×12 k-mesh for the density of states): 34 s on 16 vCPUs (AMD EPYC)."]}}